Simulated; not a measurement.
{"material": "ScIr₂ on 6H-SiC(0001)", "family": "contacts to silicon carbide", "design": {"semiconductor": "6H-SiC", "face": "(0001)", "contact": "ScIr2"}, "name": "ScIr₂ on 6H-SiC(0001)", "semiconductor": "6H-SiC", "semiconductor_face": "(0001)", "contact": "ScIr2", "contact_structure": "relaxed from COD 2310175", "contact_space_group": "Fd-3m", "spin": "none, so any magnetic order is left out", "terminating_element": null, "segregated_element": null, "method": "Periodic cells of alternating semiconductor and contact, each with two interfaces and its own orientation of the contact, which takes the strain. The learned potential PET-MAD chose each cell's endings and arrangement. Our DFT code then relaxed all but the semiconductor's middle in r²SCAN (PAW, 480 eV). A barrier joins r²SCAN's Fermi level to the bulk's HSE06 band edges through the electrostatic potential in that middle, with spin–orbit coupling in the valence edge. It is the named face's, and the interface energy is the mean of that face's and the opposite one's. The interface energy is against the bulk semiconductor and the strained contact, whose strain energy is the learned potential's, at the chemical potentials given, which are in the middle of any range that is left free, and against the pure element for any added atoms. That with no reservoir has each cell at the potentials that favour it least, of those that the two crystals allow. A relaxation has settled once its forces are under 0.12 eV/Å and the next step promises under 0.03 eV, or once they are under 0.35 eV/Å and two steps have gained under 0.03 eV.", "check_against_measurements": {"summary": "This method failed its comparison with measurements on such contacts. Against 8 published barriers of cleanly laid or reacted contacts on bare 6H-SiC, it was 0.39 eV off (root mean square), and 0.18 eV too high on average. Seven more, on oxygen-covered 3C-SiC, were 0.71 eV too low. Over all 15, the difference between two contacts was 0.51 eV off, which is worse than the 0.41 eV of predicting none, and had the right sign in only 12 of 23 pairs that differ by 0.2 eV or more. Most compounds, and interface energies, are unchecked. The calculated gaps are 0.11 to 0.14 eV under the measured ones in Hara's thesis (Kyoto University). So these values are this method's, and aren't known to be a real contact's.", "properties": {}}, "notes": ["with one cell, the barrier is that of the arrangement found, and another search could give a different one", "on this polar face the barrier is rough, as the potential's slope in the semiconductor's middle is followed in a straight line to the face", "every interface is clean and at 0 K; the search lets the outer 3 to 4 Å of each crystal mix, which for a reactive metal can take up most or all of the contact, as that may be only 11 Å thick", "the search is short and can miss the lowest arrangement, and the barriers have no image lowering or band bending", "the k-mesh is shifted to leave out the zone's centre, so states at a band's very edge aren't sampled; a negative barrier means that the Fermi level lies in the band, and its size is rough", "VASP supplied the band edges' small steps from the k-mesh to the true extrema, and the spin–orbit shift", "the search could add or remove outer atoms, so the element that meets the contact needn't be the one that usually ends this face"], "electron_barrier_eV": 1.18, "hole_barrier_eV": 1.73, "hse06_band_gap_eV": 2.91, "interface_energy_J_per_m2": 0.77, "interface_energy_with_no_reservoir_J_per_m2": 1.4, "values_are": "means over the cells", "cells_without_a_result": 0, "barrier_standard_error_eV": 0.27, "barrier_standard_error_is": "from the 0.27 eV by which such a contact's cells usually scatter", "chemical_potentials_against_the_elements_eV": {"Si": -0.36, "C": -0.36, "Sc": -1.24, "Ir": -0.62}, "cells": [{"contact_face": "(111)", "contact_strains_percent": [2.4, 2.4], "area_angstrom2": 24.6, "formula": "C24Ir12Sc7Si26", "electron_barrier_eV": 1.18, "hole_barrier_eV": 1.73, "interface_energy_J_per_m2": 0.77, "rough_electron_barrier_at_the_opposite_face_eV": 1.3, "k_mesh": [6, 6, 1], "largest_force_eV_per_angstrom": 0.26, "relaxation_settled": true, "thickest_mixed_layer_angstrom": 0.0, "contact_atoms": 19, "contact_atoms_over_3.6_angstrom_from_the_semiconductors": 12, "structure_from_the_learned_potential": {"lattice_angstrom": [[0.0, 5.329, 0.0], [-4.615, -2.664, 0.0], [1.567, 0.901, 34.596]], "species": ["Sc", "Ir", "Ir", "Ir", "Sc", "Si", "Si", "C", "C", "C", "Si", "Si", "Si", "C", "C", "C", "Si", "Si", "Si", "C", "C", "C", "Si", "Si", "Si", "C", "C", "C", "Si", "Si", "Si", "C", "C", "C", "Si", "Si", "Si", "C", "C", "C", "Si", "Si", "Si", "C", "C", "C", "Si", "Si", "Si", "C", "C", "C", "Si", "Si", "Si", "Ir", "Sc", "Sc", "Ir", "Ir", "Ir", "Sc", "Ir", "Sc", "Ir", "Ir", "Ir", "Sc", "Ir"], "cartesian_positions_angstrom": [[-3.09, 1.728, -13.19], [-0.572, 0.328, -11.438], [-0.973, 2.984, -11.436], [-3.082, -0.666, -11.429], [-3.08, 1.774, -10.184], [-0.005, 1.773, -9.711], [-1.536, -0.89, -9.693], [-3.079, 1.776, -7.889], [-4.618, -0.889, -7.863], [-1.54, -0.888, -7.848], [-3.078, 0.039, -7.239], [-1.576, 2.644, -7.238], [-4.583, 2.643, -7.237], [-3.078, -0.002, -5.346], [-0.001, 0.002, -5.345], [-1.536, 2.664, -5.345], [0.0, 1.776, -4.716], [-1.538, 4.441, -4.718], [-3.077, 1.776, -4.718], [0.0, 1.776, -2.831], [-1.538, 4.441, -2.831], [-3.077, 1.776, -2.831], [-1.538, 0.888, -2.204], [-3.077, -1.776, -2.204], [0.0, 3.553, -2.204], [-1.538, 0.888, -0.317], [-3.077, -1.776, -0.317], [0.0, 3.553, -0.317], [-3.077, 0.0, 0.314], [0.0, 0.0, 0.314], [-1.538, 2.664, 0.314], [-3.077, 0.0, 2.206], [0.0, 0.0, 2.206], [-1.538, 2.664, 2.206], [-1.538, 0.888, 2.831], [-3.077, -1.776, 2.831], [0.0, 3.553, 2.831], [-1.533, 0.884, 4.721], [-3.083, -1.778, 4.722], [0.001, 3.559, 4.722], [-0.003, 1.792, 5.348], [-1.55, 4.431, 5.347], [-3.062, 1.771, 5.347], [-1.559, 4.426, 7.24], [-3.052, 1.769, 7.24], [-0.005, 1.804, 7.242], [-4.616, 2.666, 7.749], [-3.077, 0.002, 7.902], [-1.539, 2.667, 7.939], [-4.615, 2.664, 9.551], [-3.078, 0.0, 9.856], [-1.539, 2.665, 9.953], [-4.561, -1.044, 10.45], [-1.432, -0.763, 10.449], [-3.238, 1.808, 10.45], [-0.004, 0.007, 12.437], [-1.539, 2.664, 12.538], [-3.076, 0.001, 13.307], [-3.112, 2.855, 14.722], [-0.581, 3.924, 14.721], [-0.925, 1.204, 14.73], [-3.06, -0.02, 16.383], [-1.544, 2.686, 16.792], [0.017, 5.295, 17.343], [-2.114, 1.178, 18.869], [-4.583, 0.107, 18.891], [-2.435, 3.842, 18.957], [0.023, 5.285, 20.448], [-3.056, 0.03, 21.009]]}, "structure_relaxed_in_r2scan": {"lattice_angstrom": [[0.0, 5.329, 0.0], [-4.615, -2.664, 0.0], [1.507, 0.829, 34.546]], "species": ["Sc", "Ir", "Ir", "Ir", "Sc", "Si", "Si", "C", "C", "C", "Si", "Si", "Si", "C", "C", "C", "Si", "Si", "Si", "C", "C", "C", "Si", "Si", "Si", "C", "C", "C", "Si", "Si", "Si", "C", "C", "C", "Si", "Si", "Si", "C", "C", "C", "Si", "Si", "Si", "C", "C", "C", "Si", "Si", "Si", "C", "C", "C", "Si", "Si", "Si", "Ir", "Sc", "Sc", "Ir", "Ir", "Ir", "Sc", "Ir", "Sc", "Ir", "Ir", "Ir", "Sc", "Ir"], "cartesian_positions_angstrom": [[-3.064, 1.775, -13.143], [-0.636, 0.351, -11.505], [-0.924, 3.018, -11.418], [-3.073, -0.749, -11.415], [-3.084, 1.77, -10.19], [-0.024, 1.734, -9.71], [-1.512, -0.863, -9.686], [-3.08, 1.774, -7.889], [-4.613, -0.888, -7.859], [-1.533, -0.889, -7.845], [-3.074, 0.034, -7.242], [-1.57, 2.644, -7.243], [-4.582, 2.648, -7.236], [-3.083, -0.012, -5.345], [0.012, 0.001, -5.342], [-1.542, 2.675, -5.346], [-0.01, 1.777, -4.718], [-1.533, 4.449, -4.719], [-3.071, 1.767, -4.718], [0.0, 1.776, -2.831], [-1.538, 4.441, -2.831], [-3.077, 1.776, -2.831], [-1.538, 0.888, -2.204], [-3.077, -1.776, -2.204], [0.0, 3.553, -2.204], [-1.538, 0.888, -0.317], [-3.077, -1.776, -0.317], [0.0, 3.553, -0.317], [-3.077, 0.0, 0.314], [0.0, 0.0, 0.314], [-1.538, 2.664, 0.314], [-3.077, 0.0, 2.206], [0.0, 0.0, 2.206], [-1.538, 2.664, 2.206], [-1.538, 0.888, 2.831], [-3.077, -1.776, 2.831], [0.0, 3.553, 2.831], [-1.532, 0.884, 4.72], [-3.082, -1.78, 4.72], [0.0, 3.561, 4.72], [-0.003, 1.792, 5.34], [-1.55, 4.43, 5.342], [-3.062, 1.771, 5.342], [-1.554, 4.426, 7.233], [-3.054, 1.772, 7.234], [-0.003, 1.798, 7.23], [-4.615, 2.665, 7.755], [-3.076, 0.001, 7.882], [-1.535, 2.665, 7.927], [-4.614, 2.665, 9.561], [-3.074, 0.001, 9.799], [-1.536, 2.663, 9.93], [-4.548, -1.022, 10.434], [-1.452, -0.767, 10.434], [-3.224, 1.788, 10.434], [-0.002, -0.014, 12.44], [-1.532, 2.661, 12.453], [-3.067, -0.004, 13.259], [-3.081, 2.841, 14.696], [-0.586, 3.905, 14.706], [-0.91, 1.221, 14.701], [-3.064, -0.006, 16.334], [-1.548, 2.682, 16.792], [0.011, 5.315, 17.286], [-2.174, 1.206, 18.847], [-4.584, 0.057, 18.852], [-2.412, 3.872, 18.903], [0.004, 5.27, 20.44], [-3.066, 0.015, 20.95]]}}], "notes_on_the_results": {"notes": ["the search could add or remove atoms at the chemical potentials given, as if from a reservoir, and the interface energy includes what that gained; had the two crystals been their only source, with pure elements left over, the same cells would give 1.40 J/m², or less if those elements reacted in turn"]}, "run_times": ["structure search with the learned potential PET-MAD (69 atoms): 418 s on 16 vCPUs (AMD EPYC).", "r²SCAN relaxation in our DFT code (69 atoms): 103 s on 16 vCPUs (Intel Xeon).", "r²SCAN single point in our DFT code (69 atoms): 275 s on 16 vCPUs (Intel Xeon)."]}